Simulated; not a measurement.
{"formula": "BeSiAsP", "space_group": "I2_12_12_1", "property": "dielectric response", "method": {"name": "r²SCAN perturbation theory, at 0 K", "program": "dft", "known_error": "In our tests against measurements, in r²SCAN, electronic permittivities of main-group and closed-shell compounds were typically 4% too high (65 crystals), and static ones under 20 were 4% off (85, mostly measured at room temperature)."}, "notes": ["In our tests on crystals that have gaps under 1.5 eV and no Pb or Bi, the electronic permittivity was up to 40% off.", "The indices and the reflectance, at normal incidence, hold well below the gap and above the vibrations, and the polarisability is by Clausius and Mossotti's relation. A single permittivity is a mean over directions, and the single index and the reflectance follow from the mean electronic permittivity. The principal indices are listed lowest first, and the birefringence is their spread.", "Tensors have x along a and y in the plane of a and b, and a Born tensor is that of the atom at its site's listed position, with a row for each direction of the field.", "The listed frequencies are harmonic, at Γ and transverse, with each degenerate set given once. Stability away from Γ wasn't calculated.", "The static permittivity is for a cell that keeps its shape, so it leaves out any part from a piezoelectric strain.", "The remaining notes are on the crystal's structure and ground state.", "The gap in r²SCAN is typically 20 to 30% too narrow, by our tests."], "caution": "Some of these results are doubtful; see the notes after them.", "values": {"static_permittivity": 10.2, "electronic_permittivity": 9.16, "ionic_permittivity": 1.09, "refractive_index": 3.03, "principal_refractive_indices": [3.018, 3.024, 3.038], "birefringence": 0.02, "reflectance_below_the_gap": 0.253, "electronic_polarisability_Å3_per_formula_unit": 12.4, "static_permittivity_tensor": [[10.2, 0, 0], [0, 10.1, 0], [0, 0, 10.5]], "electronic_permittivity_tensor": [[9.14, 0, 0], [0, 9.11, 0], [0, 0, 9.23]], "born_charges_e": [{"site": "Be", "mean": 1.11, "tensor": [[1.13, 0.18, 0], [-0.22, 1.13, 0], [0, 0, 1.06]]}, {"site": "Si", "mean": 1.87, "tensor": [[1.78, -0.36, 0], [0.19, 1.81, 0], [0, 0, 2.01]]}, {"site": "As", "mean": -1.34, "tensor": [[-1.19, 0, 0], [0, -1.38, 0.09], [0, 0.25, -1.46]]}, {"site": "P", "mean": -1.63, "tensor": [[-1.72, 0, 0.1], [0, -1.56, 0], [0.15, 0, -1.61]]}], "infrared_active_frequencies_cm-1": [161, 164, 169, 186, 247, 295, 304, 413, 415, 447, 451, 465, 510, 511, 546, 550, 561], "permittivity_that_each_adds": [0.0, 0.0, 0.01, 0.06, 0.03, 0.04, 0.01, 0.04, 0.03, 0.09, 0.04, 0.06, 0.05, 0.02, 0.21, 0.19, 0.2], "other_optical_frequencies_cm-1": [189, 298, 439, 572], "highest_polar_longitudinal_frequency_cm-1": 580}, "structure": {"cell": {"a": 5.221, "b": 5.233, "c": 10.416}, "sites": [["Be", "4c", 0, 0.25, 0.119], ["Si", "4c", 0, 0.25, 0.6213], ["As", "4a", 0.7692, 0, 0.25], ["P", "4b", 0.25, 0.0107, 0]], "relaxed_in": "r²SCAN", "starting_structure": "a calculated one from the Open Quantum Materials Database"}, "ground_state": {"method": "r²SCAN", "program": "dft", "energy_above_hull_meV_per_atom": 8, "magnetic_order": "none"}, "notes_on_the_results": {"notes": ["The k-mesh may be coarse for the vibrations. It wasn't refined further, since a small error in their forces would change the static permittivity by under 4%.", "The least direct gap is only 1.37 eV in r²SCAN, whose gaps are usually too narrow, so the electronic permittivity and the figures that follow from it may be too large. In our tests r²SCAN's ε∞ was 7% above measurement in GaAs, but 29% in Cu₂O, whose band edge has d states.", "Of the 1.09 that the ions add to the mean permittivity, 0.21 comes from the vibration at 546 cm⁻¹ (kinetic energy 80% Be and 12% P), 0.20 from that at 561 cm⁻¹ (77% Be and 16% P) and 0.19 from that at 550 cm⁻¹ (77% Be and 20% P). The polar vibrations' mean frequency, weighted by what each adds and taken over inverse squares, is 406 cm⁻¹. That leaves out those under 186 cm⁻¹, which together add only 0.01.", "The lowest optical vibration's kinetic energy is 42% As, 34% P and 18% Si, and the highest one's 88% Be."]}, "run_times": {"this_property": ["r²SCAN DFPT Γ-point phonons, permittivity and Born charges with their ground state (8 atoms, 144 k-points, 9×9×9 k-mesh for the density and further k-points of its own for the field's response): 36 s on 16 vCPUs (AMD EPYC)."]}}